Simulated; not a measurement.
{"formula": "La2PtSe", "space_group": "R-3m", "property": "orbital make-up of the electronic states", "method": {"name": "r²SCAN+rVV10, with Löwdin's projections of the states", "program": "our DFT code", "known_error": "In our tests on 61 crystals, our DFT code and VASP agreed within 0.05 eV on a centre and 1 point on a share nine times in ten, but another choice of orbitals often changes a share by 10 to 60% of itself, and typically moves a centre by 0.1 eV, or by 0.3 for an early metal's d and 0.7 for a metal's p."}, "notes": ["Our DFT code projects the states on free atoms' orbitals, made orthogonal by Löwdin's method, and our own script averages over energy, so counts and shares are approximate.", "A shell's centre is the mean energy of the middle 80% of its filled states, over all its element's atoms, and its marks are the means around their 10% and 90% points. Its count includes its share of the bonds, so a formally empty shell has one too.", "Energies are from the Fermi level, and states are counted down to −12 eV, or −17 for La 5d and Se 4p. A shell may have gaps between its marks, so its centre is a mean and needn't be a level. Weight in a distant band can pull a mark far out, and the centre too.", "Densities of states are of both spins, and are converged to about 5%, except beside narrow peaks and in dips. Those at the Fermi level are averaged over about 0.1 eV, so beside a steep edge they take in its tail.", "The rest of the states lies in shells that aren't named, such as most elements' outer s, or in no orbital, as between the atoms. Most metals' empty p shells aren't projected on, so their neighbours' counts and shares take in part of that weight.", "The d shell of La is wide enough to take in part of the neighbours' states, so its weight in the filled states and at the Fermi level can be too high.", "The f shell of La is empty in the free atom, so its count is mixed in from other states, and its weight in the filled states and at the Fermi level depends much on the projection.", "These states are calculated without spin–orbit coupling, which would split Pt 5d and Se 4p."], "structure": {"cell": {"a": 4.189, "c": 22.268}, "sites": [["La", "6c", 0, 0, 0.2566], ["Pt", "3a", 0, 0, 0], ["Se", "3b", 0, 0, 0.5]], "relaxed_in": "r²SCAN+rVV10", "starting_structure": "a calculated one from the Alexandria database"}, "values": {"filled_shells": {"La 5d": {"electrons_per_atom": 2.0, "centre_eV": -2.95, "lower_mark_eV": -5.7, "upper_mark_eV": -0.3}, "La 4f": {"electrons_per_atom": 0.2, "centre_eV": -2.68, "lower_mark_eV": -4.0, "upper_mark_eV": -0.3}, "Pt 5d": {"electrons_per_atom": 8.9, "centre_eV": -3.75, "lower_mark_eV": -4.3, "upper_mark_eV": -3.2}, "Se 4p": {"electrons_per_atom": 4.6, "centre_eV": -3.76, "lower_mark_eV": -4.6, "upper_mark_eV": -2.9}}, "states_at_the_fermi_level_per_eV_per_atom": 0.47, "mean_states_per_eV_per_atom_in_ranges_from_the_fermi_level": {"−1.5 to 0 eV": 0.33, "−0.3 to 0 eV": 0.61, "0 to 0.3 eV": 0.84, "0 to 1.5 eV": 0.9}, "shares_at_the_fermi_level_percent": {"La 5d": 65, "La 4f": 7, "Se 4p": 3, "Pt 5d": 3, "the rest": 21}, "states_at_the_fermi_level_per_eV_per_atom_of_its_element": {"La 5d": 0.61, "La 4f": 0.068, "Pt 5d": 0.05, "Se 4p": 0.061}}, "ground_state": {"method": "r²SCAN+rVV10", "program": "our DFT code", "energy_above_hull_meV_per_atom": 59, "magnetic_order": "none"}, "notes_on_the_results": {"notes": ["Within 1.5 eV of the Fermi level the density of states, per eV and atom and averaged over about 0.1 eV, is highest (1.47) at +0.95 eV. It stays above half of that from +0.73 to +1.08 eV. Unaveraged, it is under 0.002, as in a gap or a very light band, from about −2.57 to −1.37 eV.", "The remaining notes are on the crystal's structure and ground state.", "Spin–orbit coupling takes the ground state's density of states at the Fermi level from 0.47 to 0.33 per eV per atom."]}, "run_times": {"this_property": ["Our DFT code, r²SCAN+rVV10 single point with density of states (4 atoms, 10×10×10 k-mesh, 18×18×18 k-mesh for the density of states): 18 s on 16 vCPUs (AMD EPYC)."]}}